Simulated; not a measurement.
{"material": "amorphous Sn₀.₆Ta₀.₄O₂.₂ on GaN", "family": "amorphous insulators on GaN and silicon carbide", "design": {"channel": "GaN", "host": "Sn", "guest": "Ta", "share": 0.4, "nitrogen": 0}, "what": "one cell of amorphous Sn₀.₆Ta₀.₄O₂.₂", "formula": "Sn21Ta14O77", "method": "Quenched from the melt with the learned potential PET-MAD, which also gave the vibrations, and relaxed with its cell in r²SCAN (our DFT code). The gap with vibrations is from one snapshot, so its difference from the gap at rest is noisy. A gap is at Γ. It passes over one filled level for every 20 anions, and up to as many empty ones that are spread over fewer than ten atoms. The optical permittivity is from r²SCAN in VASP.", "check_against_measurements": {"summary": "Barriers for holes were compared with 18 photoemission values from three groups, mostly of simple oxides on GaN. A change of insulator within one group's values was 0.63 eV off, against 1.03 eV for predicting no change, but among the metal oxides alone it was hardly better than predicting no change. Barriers for electrons failed the same check (1.6 eV off, no better than no change), and oxynitrides, the interface's own dipole and the other properties are unchecked.", "properties": {"barrier for holes": {"bar": "missed, with an error in a change of 0.63 eV, where 0.5 was allowed and predicting no change gives 1.03", "least_change_taken_as_resolved": "0.65 eV"}}, "failed": {"barrier for electrons": "an error in a change of 1.63 eV, against a bar of 0.50 and 1.60 for predicting no change"}}, "known_limit": "Against 12 measured cases on GaN and SiC, ten of this method's conduction edges were within about 0.8 eV, as often high as low. MgO's was about 3 eV too low, and that of an oxide of Al and Ti 1.5 eV too high. So a change in the barrier for electrons between insulators was no better than predicting none.", "caveats": ["By our own rule, a cell is partly crystallised if its cations' strongest Bragg peak is over half a perfect crystal's. Glassy ones have 0.15 to 0.4 of it, and some lie between.", "The hybrid's gaps of these glasses can miss those of real films by about 2 eV either way. Silica's is 9.9 eV against a measured 8.9 (Afanas'ev and Stesmans, 2000), and MgO's barriers on GaN are 2.3 eV for holes and 0.1 for electrons, against a measured 1.2 and 2.8 (Supardan and colleagues, 2019)."], "quench_ps": 13.8, "partly_crystallised": false, "density_g_cm3": 5.907, "optical_permittivity_zz": 3.63, "gap_ev": {"r2scan": 2.702, "hse06": 3.748, "dielectric_dependent_pbe0": 4.74, "dielectric_dependent_pbe0_with_vibrations": 4.422}, "cations": {"Sn": {"anions_around": 5.381, "median_bond_angstrom": 2.043}, "Ta": {"anions_around": 5.571, "median_bond_angstrom": 1.945}}, "largest_force_left_ev_angstrom": 0.031, "structure_from_learned_potential": {"lattice_angstrom": [[12.154, 0.0, 0.0], [0.0, 12.154, 0.0], [0.0, 0.0, 12.154]], "sites_fractional": [["O", 0.701, 0.8608, 0.9514], ["O", 0.2297, 0.9645, 0.2496], ["O", 0.5454, 0.8228, 0.1017], ["Sn", 0.2062, 0.1254, 0.2197], ["O", 0.6838, 0.3678, 0.1037], ["Ta", 0.6885, 0.7634, 0.0745], ["Ta", 0.9962, 0.288, 0.0649], ["O", 0.8456, 0.0603, 0.7966], ["O", 0.1016, 0.982, 0.4641], ["O", 0.1312, 0.7523, 0.221], ["O", 0.7942, 0.4718, 0.7706], ["O", 0.5761, 0.575, 0.45], ["O", 0.7416, 0.6631, 0.9586], ["O", 0.251, 0.6123, 0.3527], ["O", 0.9697, 0.8781, 0.2917], ["Ta", 0.6925, 0.7612, 0.8267], ["Sn", 0.893, 0.4908, 0.2719], ["O", 0.4851, 0.789, 0.6288], ["O", 0.063, 0.1045, 0.6522], ["Ta", 0.614, 0.9927, 0.3641], ["O", 1.0, 0.4451, 0.8291], ["Sn", 0.2961, 0.3258, 0.0488], ["Sn", 0.6197, 0.4773, 0.7677], ["Sn", 0.4399, 0.1137, 0.9169], ["O", 0.7307, 0.4776, 0.3025], ["O", 0.9481, 0.2016, 0.4633], ["O", 0.8108, 0.8003, 0.1526], ["O", 0.3006, 0.5939, 0.1415], ["Sn", 0.651, 0.2662, 0.514], ["O", 0.3707, 0.3637, 0.6282], ["O", 0.1609, 0.5613, 0.5519], ["O", 0.2115, 0.4393, 0.7481], ["Sn", 0.8682, 0.3298, 0.8404], ["O", 0.0812, 0.6315, 0.8034], ["O", 0.0764, 0.9077, 0.7945], ["O", 0.6406, 0.4717, 0.9313], ["Ta", 0.3217, 0.5053, 0.2698], ["O", 0.262, 0.7397, 0.6804], ["Sn", 0.7588, 0.5078, 0.0425], ["O", 0.4469, 0.536, 0.7684], ["O", 0.4808, 0.9862, 0.2817], ["Sn", 0.0097, 0.601, 0.4794], ["O", 0.523, 0.3413, 0.8316], ["O", 0.6912, 0.715, 0.5548], ["O", 0.8419, 0.7183, 0.7705], ["Ta", 0.6212, 0.5792, 0.2924], ["Sn", 0.9259, 0.5756, 0.7373], ["Sn", 0.4705, 0.4539, 0.5119], ["Sn", 0.368, 0.3874, 0.7961], ["O", 0.2913, 0.4519, 0.9344], ["O", 0.9108, 0.6537, 0.3493], ["O", 0.5247, 0.7749, 0.8616], ["Ta", 0.1966, 0.7069, 0.0962], ["O", 0.4053, 0.6197, 0.5476], ["Sn", 0.2578, 0.6906, 0.502], ["Ta", 0.8135, 0.7958, 0.6076], ["O", 0.6927, 0.7121, 0.3235], ["O", 0.5571, 0.1704, 0.0117], ["O", 0.6406, 0.6136, 0.1323], ["O", 0.8761, 0.3999, 0.9913], ["O", 0.1956, 0.1874, 0.3662], ["O", 0.4755, 0.511, 0.2702], ["O", 0.7184, 0.259, 0.8709], ["O", 0.6494, 0.1309, 0.4122], ["Ta", 0.1367, 0.4918, 0.8904], ["Sn", 0.4189, 0.6963, 0.7459], ["O", 0.531, 0.3279, 0.4294], ["O", 0.4752, 0.7459, 0.351], ["O", 0.3659, 0.9755, 0.9465], ["O", 0.0723, 0.1732, 0.1353], ["O", 0.1084, 0.3014, 0.5508], ["O", 0.9258, 0.6813, 0.5978], ["O", 0.126, 0.585, 0.0125], ["Sn", 0.167, 0.7745, 0.8213], ["O", 0.6306, 0.6399, 0.7507], ["Ta", 0.9292, 0.3336, 0.5441], ["O", 0.5971, 0.413, 0.6191], ["O", 0.3073, 0.17, 0.1018], ["O", 0.916, 0.9202, 0.6308], ["O", 0.3227, 0.7332, 0.8863], ["O", 0.0994, 0.7427, 0.4653], ["O", 0.8997, 0.281, 0.6854], ["O", 0.8284, 0.8446, 0.4621], ["Ta", 0.586, 0.3242, 0.9957], ["O", 0.3336, 0.2401, 0.8895], ["O", 0.9423, 0.3541, 0.1936], ["Sn", 0.2222, 0.4112, 0.5703], ["O", 0.8706, 0.5756, 0.1375], ["Ta", 0.9783, 0.0089, 0.7313], ["O", 0.6855, 0.1633, 0.6301], ["O", 0.9497, 0.2163, 0.9349], ["O", 0.1214, 0.3602, 0.0002], ["O", 0.3313, 0.8069, 0.122], ["O", 0.1462, 0.8002, 0.9825], ["Sn", 0.4277, 0.8323, 0.9849], ["Sn", 0.0953, 0.1389, 0.4869], ["Ta", 0.5461, 0.7344, 0.4977], ["Sn", 0.1219, 0.8687, 0.3515], ["O", 0.7325, 0.935, 0.2917], ["Sn", 0.694, 0.1224, 0.782], ["O", 0.7874, 0.352, 0.4922], ["O", 0.2555, 0.3814, 0.1994], ["O", 0.9813, 0.4524, 0.4051], ["O", 0.5481, 0.0601, 0.8069], ["O", 0.5862, 0.8925, 0.4742], ["O", 0.7133, 0.8668, 0.7137], ["Sn", 0.3786, 0.8593, 0.2753], ["O", 0.3222, 0.4292, 0.4307], ["O", 0.2824, 0.8327, 0.409], ["Ta", 0.8397, 0.8035, 0.3119], ["O", 0.9692, 0.483, 0.6065], ["O", 0.455, 0.3679, 0.0583]]}, "structure_after_r2scan": {"lattice_angstrom": [[12.195, 0.419, -0.137], [0.419, 11.998, 0.235], [-0.137, 0.235, 12.046]], "sites_fractional": [["O", 0.7034, 0.8543, 0.9562], ["O", 0.2263, 0.9634, 0.245], ["O", 0.5529, 0.8112, 0.0968], ["Sn", 0.2173, 0.1307, 0.2338], ["O", 0.6912, 0.3456, 0.1081], ["Ta", 0.7017, 0.7441, 0.0888], ["Ta", 0.0022, 0.2973, 0.0744], ["O", 0.8574, 0.0535, 0.8074], ["O", 0.1028, 0.9843, 0.4597], ["O", 0.1247, 0.7623, 0.2144], ["O", 0.7893, 0.4695, 0.7711], ["O", 0.5849, 0.5786, 0.4528], ["O", 0.7252, 0.6529, 0.9559], ["O", 0.252, 0.6164, 0.3525], ["O", 0.9631, 0.9006, 0.2943], ["Ta", 0.6821, 0.7704, 0.8321], ["Sn", 0.8862, 0.5152, 0.2724], ["O", 0.4698, 0.7972, 0.6206], ["O", 0.0703, 0.0992, 0.6518], ["Ta", 0.5992, 0.9983, 0.3514], ["O", 0.9971, 0.4467, 0.8372], ["Sn", 0.3034, 0.3231, 0.0584], ["Sn", 0.6165, 0.4746, 0.7706], ["Sn", 0.45, 0.1069, 0.916], ["O", 0.7299, 0.4922, 0.3078], ["O", 0.959, 0.2122, 0.4568], ["O", 0.8275, 0.8141, 0.1368], ["O", 0.295, 0.5857, 0.1422], ["Sn", 0.6573, 0.2603, 0.5143], ["O", 0.378, 0.359, 0.6362], ["O", 0.1606, 0.5591, 0.5521], ["O", 0.2102, 0.4298, 0.7535], ["Sn", 0.8719, 0.3232, 0.843], ["O", 0.0828, 0.6285, 0.7973], ["O", 0.0685, 0.8887, 0.7743], ["O", 0.6312, 0.4589, 0.934], ["Ta", 0.3227, 0.4991, 0.279], ["O", 0.2662, 0.7314, 0.6773], ["Sn", 0.7434, 0.494, 0.0465], ["O", 0.4427, 0.5287, 0.7701], ["O", 0.4631, 0.9905, 0.2714], ["Sn", 0.0079, 0.61, 0.4817], ["O", 0.5269, 0.3261, 0.8378], ["O", 0.6863, 0.7181, 0.5619], ["O", 0.8259, 0.7128, 0.7665], ["Ta", 0.6092, 0.5935, 0.288], ["Sn", 0.9173, 0.5732, 0.7382], ["Sn", 0.4738, 0.4557, 0.517], ["Sn", 0.3709, 0.3825, 0.8041], ["O", 0.2923, 0.4521, 0.9406], ["O", 0.913, 0.6691, 0.3408], ["O", 0.5202, 0.8, 0.8515], ["Ta", 0.1936, 0.7077, 0.0947], ["O", 0.4113, 0.6178, 0.5463], ["Sn", 0.2557, 0.6875, 0.5048], ["Ta", 0.805, 0.8075, 0.6044], ["O", 0.695, 0.7241, 0.2686], ["O", 0.5706, 0.1485, 0.0136], ["O", 0.6192, 0.5944, 0.1258], ["O", 0.8711, 0.3973, 0.9945], ["O", 0.2214, 0.1787, 0.3853], ["O", 0.4737, 0.5117, 0.2789], ["O", 0.7278, 0.249, 0.8727], ["O", 0.6322, 0.1285, 0.4132], ["Ta", 0.1353, 0.4921, 0.8934], ["Sn", 0.4319, 0.6958, 0.7471], ["O", 0.5352, 0.3334, 0.43], ["O", 0.4865, 0.7388, 0.3393], ["O", 0.3697, 0.978, 0.9508], ["O", 0.0729, 0.1799, 0.162], ["O", 0.1138, 0.3014, 0.5547], ["O", 0.9261, 0.6935, 0.5996], ["O", 0.1215, 0.5907, 0.0116], ["Sn", 0.1739, 0.7625, 0.8141], ["O", 0.6071, 0.6437, 0.7543], ["Ta", 0.9305, 0.339, 0.5427], ["O", 0.6005, 0.4055, 0.6253], ["O", 0.3123, 0.1651, 0.1125], ["O", 0.8978, 0.9355, 0.6143], ["O", 0.3343, 0.7268, 0.8847], ["O", 0.097, 0.7476, 0.4627], ["O", 0.9108, 0.2814, 0.6877], ["O", 0.8067, 0.8436, 0.4516], ["Ta", 0.5921, 0.3048, 0.9999], ["O", 0.3376, 0.2368, 0.8965], ["O", 0.9568, 0.3894, 0.1923], ["Sn", 0.2258, 0.4043, 0.5785], ["O", 0.8348, 0.5954, 0.1304], ["Ta", 0.9757, 0.0052, 0.7178], ["O", 0.7088, 0.1537, 0.6303], ["O", 0.9672, 0.219, 0.9457], ["O", 0.1268, 0.3604, 0.0103], ["O", 0.3319, 0.7984, 0.1214], ["O", 0.1549, 0.8044, 0.971], ["Sn", 0.4282, 0.8257, 0.9867], ["Sn", 0.1059, 0.1403, 0.4916], ["Ta", 0.5426, 0.7352, 0.5008], ["Sn", 0.1198, 0.8737, 0.3464], ["O", 0.72, 0.9513, 0.2725], ["Sn", 0.7015, 0.1132, 0.7863], ["O", 0.7861, 0.3495, 0.4924], ["O", 0.2644, 0.3731, 0.2107], ["O", 0.9751, 0.4633, 0.4095], ["O", 0.553, 0.064, 0.7984], ["O", 0.5775, 0.8904, 0.4592], ["O", 0.7068, 0.8792, 0.7142], ["Sn", 0.3741, 0.8574, 0.272], ["O", 0.3232, 0.4269, 0.4384], ["O", 0.2857, 0.8279, 0.4093], ["Ta", 0.8374, 0.8273, 0.2953], ["O", 0.9644, 0.4881, 0.6075], ["O", 0.4626, 0.3509, 0.0657]]}, "run_times": ["r²SCAN and HSE06 on the channel's crystal in our DFT code (4 atoms): 11 s on 16 vCPUs (Intel Xeon).", "melt, quench and vibrations of the glass with PET-MAD, 6 runs (112 atoms): 1,865 to 2,452 s each on 4 vCPUs (AMD EPYC).", "r²SCAN relaxation of the glass in our DFT code, 6 runs (112 atoms): 153 to 952 s each on 16 vCPUs (AMD EPYC, Intel Xeon).", "levels of the glass in our DFT code, once with HSE06 and twice with dielectric-dependent PBE0, 6 runs (112 atoms): 381 to 1,181 s each on 16 vCPUs (AMD EPYC, Intel Xeon).", "melt and quench of the insulator on the channel with PET-MAD, 10 runs (289 atoms): 786 to 1,802 s each on 16 vCPUs (AMD EPYC, Intel Xeon).", "r²SCAN relaxation of the stack in our DFT code, 10 runs (379 atoms): 416 to 886 s each on 16 vCPUs (AMD EPYC, Intel Xeon)."]}